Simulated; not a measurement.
{"reaction": "TiF(OMe)3 → Ti(OMe)3 + F", "what": "Loss of F from fluorotrimethoxotitanium as a radical, in the gas", "ligands": {"OMe": "methoxo"}, "about": "Each species is calculated as one uncharged molecule in vacuum, in its lowest form found, whatever its form in a real solid, liquid or vapour. Molecules are chosen to fill series, and some have never been made.", "series": ["Loss of F from MF(OMe)3 as a radical, in the gas", "Loss of X from Ti(OMe)3X as a radical, in the gas", "Loss of F from TiFZ3 as a radical, in the gas"], "method": {"program": "The DFT code, in Gaussian basis sets, with all electrons and scalar relativity (X2C).", "structures": "Shapes, conformers and spins were searched with the learned potential OrbMol-v2. The lowest few of each spin were then relaxed in PBE0-D3(BJ), which also gave the harmonic vibrations. That used x2c-TZVPPall on C and H, and the energies' basis on other atoms.", "energies": "Single points on those structures, each with a search for lower electronic states, in x2c-TZVPPall (quadruple zeta from K on) with added diffuse functions, and with no counterpoise correction. Open shells are unrestricted, and so is a singlet where that lowers it. Each species has the spin that is lowest in ωB97M-V, which is the main method. ωB97M(2) is a double hybrid. Its second-order term can fail badly for a partly filled d shell, above all in the first row.", "CCSD(T)": "On restricted Hartree–Fock orbitals, in x2c-TZVPPall, plus MP2's change on going to x2c-QZVPPall with added diffuse functions. Hf to Hg instead have cc-pwCVTZ-PP and cc-pwCVQZ-PP, with core potentials. The valence is correlated, with any shells just under it, and the rest is frozen. It isn't extrapolated to a complete basis.", "thermal_terms": "An ideal gas at 1 bar, of rigid rotors with PBE0-D3(BJ)'s unscaled harmonic vibrations. The entropy of modes under about 100 cm⁻¹ is damped by Grimme's formula. Only one conformer counts, so entropies and free energies of floppy molecules are rough. All the methods share these terms, and the spin–orbit shift.", "charges_and_bond_orders": "Intrinsic charges and spin populations come from the DFT code's own form of intrinsic atomic orbitals, and bond orders are Wiberg–Mayer indices in similar orbitals.", "spin_orbit_coupling": "Only degenerate radicals' first-order lowering is counted, from their PBE0 orbitals, or for a free atom from the DFT code's built-in PBE atom."}, "check_against_measurements": "On 30 measured transition metals' bond enthalpies (nearly all to F, Cl or methyl, and none of them to Zr or Hf), ωB97M-V is off by a mean of 18 kJ/mol (4.8%), and passes the marks that were set beforehand. Its changes between like molecules are 23% off, and 47 of the 49 clear ones have the right sign. The other methods' mean errors are PBE0-D3(BJ) 3.7%, r²SCAN-D4 6.2%, ωB97M(2) 5.3%, CCSD(T) 3.8% on 25. CCSD(T)'s leaves out 1 case with a free Cu atom or opposed spins, withheld by a rule made after this check showed that such values can be far off.", "check_of_the_search": "Of 139 random reactions that were searched again, with 2.5 times the effort and other random starts, 0 of 263 species and 2 of 32 saddles came out over 4 kJ/mol lower. The largest fall in a barrier was 41 kJ/mol (13%). The reaction enthalpies moved by a mean of 0.1 kJ/mol (0.04%). That leaves out 1 whose repeat hadn't ended.", "products_less_reactants": {"enthalpy_at_298_K_kJ_per_mol": {"ωB97M-V": 553.2, "PBE0-D3(BJ)": 553.3, "r²SCAN-D4": 588.6, "ωB97M(2)": 563.9, "CCSD(T)": 564.6}, "agreement": "The 5 values agree on its sign. They span 35 kJ/mol, or 6% of ωB97M-V's.", "its_parts_kJ_per_mol": {"ωB97M-V electronic energy": 559.2, "spin–orbit shift": -1.7, "PBE0-D3(BJ) zero-point energy": -8.6, "heating to 298 K": 4.3}, "PBE0-D3(BJ)_entropy_at_298_K_J_per_mol_K": 155, "ωB97M-V_Gibbs_energy_at_1_bar_kJ_per_mol": {"298 K": 507, "500 K": 475, "700 K": 443}, "D3(BJ)_dispersion's_part_of_PBE0's_value_kJ_per_mol": 5.0}, "the_broken_bond_in_PBE0-D3(BJ)": {"ligand": "F", "distances_Å": {"Ti–F": 1.785}, "bond_order": 0.77, "relaxed_force_constant_N_per_m": 388, "ligand's_intrinsic_charge_e": -0.52, "ligand's_Bader_charge_e": -0.69, "electronic_energy_to_part_the_unrelaxed_fragments_kJ_per_mol": 603, "their_relaxation_afterwards_kJ_per_mol": {"the rest": -43, "the ligand": 0}}, "ceilings_on_the_rate": {"method": "A rough ceiling, as no path was searched: the equilibrium constant, times the rate at which the two products would rejoin if every collision of hard spheres 5 Å across did so, and at most kT/h. A barrier to rejoining, a change of spin or the need to line up makes the real rate lower, perhaps by powers of ten. It's the forward rate alone, in the high-pressure limit, so a small molecule at a reactor's pressure can be far slower, and a surface far faster. The rates aren't checked against measurements, and an error of 10 kJ/mol changes one 8-fold at 300 °C. The methods share their entropies, whose error can be tenfold too, and isn't in the spread.", "200 °C": {"log10_of_the_rate_per_s": {"ωB97M-V": -42.9, "PBE0-D3(BJ)": -42.9, "r²SCAN-D4": -46.8, "ωB97M(2)": -44.1, "CCSD(T)": -44.2}, "spread_across_methods_in_powers_of_ten": 3.9, "in_ωB97M-V": {"set_by": "the products' parting", "ΔH_kJ_per_mol": 554, "log10_of_the_prefactor_of_exp(−ΔH/RT)_per_s": 18.2}}, "300 °C": {"log10_of_the_rate_per_s": {"ωB97M-V": -32.3, "PBE0-D3(BJ)": -32.3, "r²SCAN-D4": -35.5, "ωB97M(2)": -33.2, "CCSD(T)": -33.3}, "spread_across_methods_in_powers_of_ten": 3.2, "in_ωB97M-V": {"set_by": "the products' parting", "ΔH_kJ_per_mol": 554, "log10_of_the_prefactor_of_exp(−ΔH/RT)_per_s": 18.2}}, "400 °C": {"log10_of_the_rate_per_s": {"ωB97M-V": -24.8, "PBE0-D3(BJ)": -24.8, "r²SCAN-D4": -27.5, "ωB97M(2)": -25.6, "CCSD(T)": -25.7}, "spread_across_methods_in_powers_of_ten": 2.8, "in_ωB97M-V": {"set_by": "the products' parting", "ΔH_kJ_per_mol": 554, "log10_of_the_prefactor_of_exp(−ΔH/RT)_per_s": 18.2}}}, "species": [{"species": "TiF(OMe)3", "name": "fluorotrimethoxotitanium", "formula": "C3H9FO3Ti", "spin": "singlet", "starts_relaxed": {"by the learned potential": 32, "by DFT, until clearly higher": 2}, "in_PBE0-D3(BJ)": {"bonds_to_the_centre": [{"ligand": "F", "count": 1, "distances_Å": {"Ti–F": 1.785}, "bond_order": 0.77, "relaxed_force_constant_N_per_m": 388, "ligand's_intrinsic_charge_e": -0.52}, {"ligand": "OMe", "count": 3, "distances_Å": {"Ti–O": 1.775}, "bond_order": 1.01, "relaxed_force_constant_N_per_m": 377, "ligand's_intrinsic_charge_e": -0.35}], "angles_degrees": {"F–Ti–O": [110], "O–Ti–O": [109]}, "centre's_charge_e": {"intrinsic": 1.56, "Bader": 2.35}, "dipole_moment_D": 3.5, "highest_filled_level_eV": -8.15, "orbital_gap_eV": 7.23, "zero_point_energy_kJ_per_mol": 334.5, "entropy_at_298_K_J_per_mol_K": 472, "strongest_harmonic_infrared_bands_[cm⁻¹,km/mol]": [[652, 383], [726, 235], [1171, 276], [1193, 946], [3016, 240]], "atoms_Å": "Ti 0.000 0.000 0.000; F 0.753 -1.288 -0.980; C 1.897 2.201 0.932; O 1.263 0.970 0.784; H 2.944 2.121 0.626; H 1.865 2.516 1.979; H 1.412 2.970 0.321; C -2.226 1.562 -1.394; O -0.979 1.053 -1.042; H -3.005 1.201 -0.714; H -2.481 1.256 -2.412; H -2.209 2.655 -1.356; C -1.300 -0.944 2.597; O -1.038 -0.722 1.247; H -2.312 -0.609 2.842; H -0.589 -0.403 3.230; H -1.225 -2.012 2.821"}}, {"species": "Ti(OMe)3", "name": "trimethoxotitanium", "formula": "C3H9O3Ti", "spin": "doublet", "⟨S²⟩_in_ωB97M-V": 0.752, "starts_relaxed": {"by the learned potential": 32, "by DFT, until clearly higher": 1}, "in_PBE0-D3(BJ)": {"bonds_to_the_centre": [{"ligand": "OMe", "count": 3, "distances_Å": {"Ti–O": 1.791}, "bond_order": 0.95, "relaxed_force_constant_N_per_m": 405, "ligand's_intrinsic_charge_e": -0.42}], "angles_degrees": {"O–Ti–O": [120]}, "centre's_charge_e": {"intrinsic": 1.25, "Bader": 1.92}, "centre's_intrinsic_spin_population": 1.07, "dipole_moment_D": 0.03, "highest_filled_level_eV": -5.28, "orbital_gap_eV": 4.35, "zero_point_energy_kJ_per_mol": 325.9, "entropy_at_298_K_J_per_mol_K": 468, "strongest_harmonic_infrared_bands_[cm⁻¹,km/mol]": [[206, 29], [620, 308], [1226, 1595], [3004, 346], [3072, 224]], "atoms_Å": "Ti 0.000 0.000 0.000; C -2.949 -1.004 0.613; O -1.660 -0.564 0.366; H -2.949 -1.786 1.380; H -3.402 -1.415 -0.295; H -3.578 -0.181 0.968; C 1.342 -0.716 -2.787; O 0.753 -0.405 -1.573; H 0.824 -1.552 -3.268; H 2.392 -0.996 -2.649; H 1.306 0.144 -3.464; C 1.593 1.722 2.140; O 0.903 0.973 1.202; H 1.479 2.792 1.937; H 2.661 1.483 2.119; H 1.217 1.525 3.150"}}, {"species": "F", "name": "fluorine atom", "formula": "F", "smiles": "[F]", "spin": "doublet", "⟨S²⟩_in_ωB97M-V": 0.752}], "run_times": ["search over shapes, conformers and spins, with the learned potential OrbMol-v2, 2 runs (16 to 17 atoms): 94 to 116 s each on 4 vCPUs (AMD EPYC).", "PBE0-D3(BJ) relaxations and vibrations, in the DFT code, 2 runs (16 to 17 atoms): 150 to 177 s each on 8 vCPUs (AMD EPYC).", "single points in four functionals, with PBE0's charges and bond orders, in the DFT code, 2 runs (16 to 17 atoms): 89 to 165 s each on 8 vCPUs (AMD EPYC).", "PBE0-D3(BJ) relaxations and vibrations, in the DFT code (1 atoms): 4 s on 4 vCPUs (AMD EPYC).", "single points in four functionals, with PBE0's charges and bond orders, in the DFT code (1 atoms): 3 s on 4 vCPUs (AMD EPYC).", "CCSD(T) in a triple-zeta basis, and MP2 in a quadruple-zeta one, in the DFT code (17 atoms): 349 s on 16 vCPUs (AMD EPYC).", "CCSD(T) in a triple-zeta basis, and MP2 in a quadruple-zeta one, in the DFT code, in which at least one calculation stopped for want of memory (16 atoms): 215 s on 16 vCPUs (AMD EPYC).", "CCSD(T) in a triple-zeta basis, and MP2 in a quadruple-zeta one, in the DFT code (16 atoms): 926 s on 32 vCPUs (AMD EPYC).", "CCSD(T) in a triple-zeta basis, and MP2 in a quadruple-zeta one, in the DFT code (1 atoms): 4 s on 4 vCPUs (AMD EPYC).", "PBE0-D3(BJ) single points of the two unrelaxed fragments, in the DFT code (16 atoms): 18 s on 4 vCPUs (AMD EPYC)."]}